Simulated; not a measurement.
{"formula": "GaSb", "space_group": "F-43m", "property": "point defect", "of": {"defect": "interstitial Ni"}, "method": {"name": "HSE06 supercell at one k-point, with the atoms relaxed from where r²SCAN+rVV10 left them after a search in PBEsol, and corrected for its size, with r²SCAN+rVV10's changes of energy in a larger supercell of 128 atoms", "program": "VASP 6.6.1, with our DFT code for the band gap and the permittivities, our DFT code for the step to the valence-band top, and pydefect 0.10.1 for the correction", "known_error": "Twelve levels of V to Ni in five semiconductors, none an oxide or halide, lay 0.2 eV too near the valence band on average and up to 0.75; those tests had no larger supercell and no relaxation in the hybrid. This method failed a later check on impurities in Ge, which was that check's only host with a gap under 1 eV. It missed 9 of 19 measured levels, and we allowed at most a fifth. With each missed one put at a band edge, it was off by 31% of the gap on average, and a guess of mid-gap by 24%. That leaves out 11 more, which it hadn't settled or hadn't been run for. Any check of this hybrid's levels against measurement, here or in the notes, used r²SCAN's step from the supercell's highest filled level to the valence-band top. None was repeated with the hybrid's own step, which is used here. That step is calculated in our DFT code, and is taken to be the same in VASP."}, "notes": ["Charges from +4 to 0 were calculated, in a supercell of 54 atoms whose images lie 12.9 Å apart. There, at one mean-value k-point, away from Γ, VASP relaxed 28 defect structures with PBEsol, and then, with r²SCAN+rVV10, the best at each charge that the defect held. A relaxation stops, often at its first step in the second functional, once it is predicted to gain under 4 meV more in the first or 8 meV in the second, and that gain is counted. One that runs out of steps may have up to 50 meV left. The size correction (after Kumagai and Oba) uses a static permittivity of 16.2. Across a direct gap of only 0.52 eV that permittivity may be too large, and so the correction too small.", "Only its likeliest places were calculated, so a lower one may have been missed. Only the nearest neighbours are listed, so longer bonds may be left out.", "The remaining notes are on the crystal's structure and ground state.", "Without spin–orbit coupling, a narrow gap in r²SCAN+rVV10 of a compound of Sb, Te, Hg or Tl can be too wide as well as too narrow.", "With spin–orbit coupling a gap in r²SCAN+rVV10 is usually too narrow, so it needn't be nearer the real one than the gap without."], "caution": "Some of these results are doubtful; see the notes after them.", "values": {"host_band_gap_eV": 0.87, "stable_charges": [1, 0], "further_charges_may_be_stable": true, "transition_levels": [{"charges": "+1/0", "above_valence_band_eV": 0.3, "below_conduction_band_eV": 0.58}], "capture_of_a_carrier": {"charge_before": 1, "captures": "electron", "zero_phonon_line_eV": 0.58, "relaxation_energy_eV": 0.14, "mean_phonon_energy_meV": 21, "huang_rhys_factor": null, "classical_barrier_to_nonradiative_capture_eV": null, "emission_peak_if_radiative_eV": 0.44, "emission_width_at_300_K_eV": 0.2}}, "structure": {"cell": {"a": 6.104}, "sites": [["Ga", "4a", 0, 0, 0], ["Sb", "4c", 0.25, 0.25, 0.25]], "relaxed_in": "r²SCAN+rVV10", "starting_structure": "a calculated one from the Materials Project"}, "ground_state": {"method": "r²SCAN+rVV10", "program": "our DFT code", "energy_above_hull_meV_per_atom": 0, "magnetic_order": "none"}, "notes_on_the_results": {"notes": ["VASP then relaxed the perfect cell and five of the defect's structures in HSE06, on the same lattice but without dispersion forces. The perfect cell's atoms hardly moved. The valence-band top is the perfect cell's highest level, moved by HSE06's own step from its k-point to the true top, and the gap of 0.9 eV is HSE06's by our DFT code. These values leave out spin–orbit coupling, which narrows the ground state's gap by 0.22 eV. The step from the perfect cell's highest filled level to the valence-band top is 0.20 eV, by two HSE06 runs in our DFT code on r²SCAN+rVV10's structures: the perfect supercell at its one k-point, and the crystal's own cell on a k-mesh. Having only one k-point shifts that level, usually downwards through the exact exchange, and counting the step from it cancels that error.", "With r²SCAN+rVV10, VASP also relaxed the states that are stable or nearly so in a larger supercell, of 128 atoms whose images lie 17.3 Å apart, and corrected them likewise. That changed their energies by +0.02 eV at +1 and +0.03 eV at 0. HSE06 wasn't run in that cell, and its energies at those charges are given the same changes.", "As the Fermi level rises through the gap, the defect's charge goes from +1 to 0. (+1/0) lies 0.30 eV above the valence-band top and 0.58 eV below the conduction-band bottom. No negative state was found to be stable in the gap.", "Counting from the valence-band top, the study from r²SCAN+rVV10's energies, in the same gap, has no level in the gap.", "At a charge of +1, with one unpaired electron and 85% of the atoms' spin on one Ni, it has 3 Ga at 2.58 Å and 3 Sb at 2.60 to 2.66 Å. At a charge of 0, it has 3 Ga at 2.50 Å and 3 Sb at 2.60 Å.", "In HSE06 some of the charge is in a band at a charge of +3, so that state is left out.", "The defect's own relaxation in HSE06 gained 0.02 eV at +4, 0.04 eV at +2, 0.15 eV at +1 and 0.01 eV at 0.", "At a charge of +1 the defect can capture an electron from the conduction-band bottom, which frees 0.58 eV. The atoms then move, by 2.1 amu^½ Å in mass-weighted distance, and give 0.14 eV to phonons, so the emission peaks at 0.44 eV. By the forces that set off that motion, the phonons' mean energy is 21 meV. That makes the band 0.13 eV wide at half its height in the cold, and 0.20 eV at 300 K. The classical barrier to capture and the Huang–Rhys factor are too sensitive to the small forces that were left on the initial structure to be given. Any error in HSE06's gap passes into these energies. Stiff modes rule the phonons' mean energy, so a Huang–Rhys factor made from it would be a lower bound. This isn't the light of a transition within Ni's own d or f shells, which wasn't calculated. In our one test, HSE06 put the emission of C in GaN 0.6 eV too low.", "Where Ni has a partly filled d or f shell, its levels are less sure, since its starting structures and spins come from semilocal functionals, and a hybrid too can misplace such a shell. No run was made at a negative charge, since the search stops where PBEsol shows no level of the defect's own for more electrons, so such a state isn't ruled out.", "The functionals r²SCAN+rVV10, HSE06 and DD-RSH-CAM disagree on whether this defect can turn positive (a donor level): in r²SCAN+rVV10 it is stable at a charge of 0; in HSE06 and DD-RSH-CAM at +1 and 0. A level counts here however deep it is, and needn't dope the crystal. Further charges may be stable in each. No level has a value in two of them. These results aren't independent: each hybrid starts from r²SCAN+rVV10's structures and spins and tries no other charge, and r²SCAN+rVV10 takes HSE06's band edges. In this comparison HSE06's valence-band top rests on its own step from the supercell's k-point, and DD-RSH-CAM's on r²SCAN's, which can by itself part their levels."]}, "run_times": {"this_property": ["Our DFT code, r²SCAN single point, 2 runs (2 atoms): 3 s (6×6×6 k-mesh) and 4 s (9×9×9 k-mesh) on 4 vCPUs (AMD EPYC).", "Our DFT code, r²SCAN single point with band energies, 3 runs (2 atoms, 7×7×7 k-mesh): from 3 s (bands at 9 k-points) to 5 s (bands at 83 k-points) on 4 vCPUs (AMD EPYC), summing to 12 s.", "Our DFT code, HSE06 single point with band energies (2 atoms, 7×7×7 k-mesh, bands at 3 k-points): 19 s on 16 vCPUs (AMD EPYC).", "Our DFT code, r²SCAN DFPT Γ-point phonons, permittivity and Born charges with their ground state (2 atoms, 9×9×9 k-mesh, further k-points of its own for the field's response): 13 s on 4 vCPUs (AMD EPYC).", "pydefect, finite-size charge corrections, 35 runs: 1 to 3 s each on 4 vCPUs, summing to 72 s.", "Our DFT code, HSE06 single point of the perfect supercell for the step to the valence-band top (54 atoms, 1 k-point): 91 s on 16 vCPUs (Intel Xeon).", "Our DFT code, HSE06 single point with band edges for the step to the valence-band top (2 atoms, 392 k-points): 33 s on 16 vCPUs (Intel Xeon).", "Its runs, timed or not, include those on the perfect crystal, and the semilocal search for the defect's structures."]}}